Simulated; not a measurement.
{"material": "amorphous SiO₂/largely crystalline HfO₂ with an oxide layer of 50% In and 50% Zr", "family": "dipole layers between amorphous silica and largely crystalline hafnia", "design": {"dopant": "Zr", "codopant": "In", "share": 50}, "added_cations_1e14_per_cm2": {"In": 3.63, "Zr": 3.63}, "method": "Learned potentials made this structure. NEP89 quenched the two films, and PET-MAD relaxed them, and then, with every mass set to 25 u, melted the middle of the stack at 5000 K, held it at 3200 K for 4.5 ps, cooled it to 1400 K in 9 ps and then to 100 K, and relaxed it. r²SCAN at 500 eV (PAW, Γ point, dipole correction) then relaxed it for up to 12 steps, towards 0.12 eV/Å. Atoms tagged 0 stayed where the potentials put them, and those tagged 2 moved as one body. The undoped stacks' and crystalline oxides' values were calculated beforehand in the DFT code, with the same PAW files. A threshold shift is the vacuum step of a blank, which is the same stack with a layer of HfO₂, less this stack's.", "check_against_measurements": "This method missed its check: for six elements, differences between mean shifts were 0.32 V off, where 0.25 was allowed and predicting no change gives 0.44. That supports a large change's direction, and not its size. The other quantities are unchecked. No measured shift was compared for In. No measured shift was compared for Zr.", "limits": "There is no silicon channel, gate metal or fixed charge, and the layer was put at the interface by hand. The potentials have no explicit long-range electrostatics. PET-MAD's energies favour large dipoles more than r²SCAN's do, so it probably exaggerates differences between layers. The slab's free faces can set its gap. The melt's height is fixed by an assumed volume for each oxide, which the added thickness mostly repeats.", "note": "This is one small glass. Its step scatters from glass to glass by 0.6 to 1.2 V, depending on the layer, so only the mean of many is a prediction. A state's shares are as the DFT code divides it among the atoms, and another division would give other shares.", "zero_of_the_shifts": "The blank only adds HfO₂ to HfO₂, which should shift nothing, yet its vacuum step lies 0.26 ± 0.05 V from that of the stack with no layer, for an unknown cause. So the zero of these shifts is unsure by about that much, and those from the blank were mostly more negative than the measured ones. This layer's mean shift is negative from the blank and positive from the stack with no layer, so the calculation doesn't show which way it moves a threshold.", "threshold_shift_of_all_cells_V": {"mean": -0.121, "standard_error": 0.066, "cells": 128, "mean_from_the_stack_with_no_layer": 0.144}, "r2SCAN": {"vacuum_step_hafnia_less_silica_eV": -3.122, "slab_gap_eV": 2.553, "highest_filled_state_shares": {"Si": 0.04, "O": 0.95, "Hf": 0.0, "In": 0.01, "Zr": 0.0}, "lowest_empty_state_shares": {"Si": 0.02, "O": 0.52, "Hf": 0.08, "In": 0.36, "Zr": 0.03}, "threshold_shift_V": 1.147, "largest_force_left_eV_per_angstrom": 0.115, "dopants": {"In": {"effective_coordination_number": 4.42, "oxygen_bond_angstrom": 2.129, "share_of_its_oxygens_on_Si": 0.6, "share_of_its_oxygens_on_Hf": 0.33}, "Zr": {"effective_coordination_number": 5.41, "oxygen_bond_angstrom": 2.106, "share_of_its_oxygens_on_Si": 0.29, "share_of_its_oxygens_on_Hf": 0.67}}, "Si_O_Si_bridges": 40, "oxygens_on_one_Si": 16, "O_O_bonds": 0}, "structure_from_the_learned_potentials": {"cell_angstrom": [10.5, 10.5, 29.0], "elements": "Si Si O O O Si O Si Si O O Si O O Si O O O O O O Si O O Si Si Si Si O O O Si O O O O Si O Si O O O O O Si O O O Si O O Si O Si O O Si O O O Si O Si O O O O O Si O Si O O O O Hf O Hf O Hf O O Hf O Hf Hf O O Hf O O O Hf O Hf O Hf O O O Hf O Hf O Hf Hf O Hf O O O O O O O O O O O O Hf O O O O Hf Hf O O Hf O O O Hf Hf Hf O Hf O O Hf O O O In O O Zr O In In O O O O O O O Zr O O O In O Zr Zr", "tags": "0110110001000111101101101011110110011101111111001001001110100000110001002121111122221222211212122111112211122121112121212212121212222122211122111111111111111111111111", "positions_angstrom": [[5.265, 9.789, 6.155], [7.568, 5.736, 9.23], [9.901, 9.901, 13.877], [4.364, 3.748, 6.56], [8.748, 5.413, 10.325], [2.317, 6.03, 11.672], [2.082, 4.79, 7.211], [4.171, 7.804, 8.168], [0.012, 1.104, 6.882], [5.328, 8.12, 11.97], [4.382, 6.175, 7.888], [0.307, 8.926, 5.89], [2.952, 1.602, 7.365], [1.964, 5.655, 13.223], [9.159, 8.894, 11.18], [0.649, 7.304, 14.992], [6.248, 5.813, 12.535], [5.263, 8.869, 7.533], [10.181, 3.364, 11.228], [0.167, 8.659, 11.832], [6.665, 4.502, 8.681], [3.922, 8.446, 11.283], [1.803, 2.941, 9.073], [0.81, 10.486, 5.994], [4.363, 2.162, 13.999], [8.231, 9.89, 6.127], [0.679, 9.774, 12.891], [6.676, 7.42, 12.522], [3.811, 5.51, 11.227], [3.636, 1.833, 12.553], [0.596, 0.721, 8.38], [8.978, 1.651, 15.269], [1.83, 9.517, 14.085], [3.448, 6.298, 5.519], [4.139, 8.991, 5.229], [8.78, 10.429, 11.32], [2.833, 0.764, 11.639], [7.557, 2.264, 10.042], [2.056, 1.378, 8.698], [1.28, 0.589, 12.126], [9.335, 8.329, 9.673], [3.696, 7.621, 18.287], [6.289, 6.365, 10.115], [0.322, 2.13, 18.273], [10.223, 4.664, 10.311], [3.339, 3.077, 14.842], [1.498, 8.148, 5.099], [10.365, 4.466, 8.687], [2.024, 6.483, 14.606], [6.758, 9.815, 5.469], [2.825, 8.132, 7.31], [6.343, 3.133, 9.528], [8.307, 6.558, 7.98], [2.994, 7.885, 5.702], [4.02, 8.245, 9.692], [2.815, 0.828, 10.01], [5.442, 5.352, 11.162], [8.932, 0.849, 6.519], [8.038, 7.893, 11.823], [9.318, 9.075, 5.201], [3.603, 5.219, 6.78], [0.397, 2.699, 6.772], [4.455, 2.186, 7.167], [5.073, 0.924, 6.33], [5.612, 3.786, 10.85], [1.055, 5.576, 10.767], [5.297, 2.321, 8.566], [10.45, 8.149, 7.309], [1.056, 3.74, 7.88], [2.603, 7.629, 11.733], [9.045, 8.014, 8.138], [8.076, 9.159, 7.56], [2.032, 5.64, 23.841], [7.166, 7.297, 18.045], [9.027, 5.64, 23.837], [8.928, 8.557, 18.447], [8.477, 5.643, 15.593], [3.766, 6.038, 19.75], [4.534, 0.665, 14.905], [7.251, 0.632, 19.828], [9.021, 2.83, 23.897], [2.026, 0.389, 23.847], [0.278, 1.681, 23.475], [0.282, 0.428, 21.891], [0.151, 9.44, 15.637], [9.034, 9.519, 22.377], [9.032, 0.391, 23.849], [0.278, 3.154, 22.089], [3.78, 6.929, 23.473], [8.987, 1.788, 19.941], [5.522, 7.078, 19.944], [5.529, 8.079, 23.9], [7.224, 5.911, 19.76], [5.525, 0.389, 23.833], [1.851, 8.471, 18.513], [7.287, 0.422, 21.891], [2.03, 4.267, 22.37], [9.068, 4.513, 20.188], [1.974, 4.53, 20.188], [1.985, 1.801, 20.106], [5.531, 3.271, 18.607], [5.522, 9.767, 20.245], [9.025, 4.265, 22.371], [7.265, 5.676, 21.891], [0.179, 5.894, 19.769], [3.825, 0.759, 19.778], [5.483, 8.821, 16.298], [5.522, 4.269, 22.374], [2.032, 2.832, 23.898], [7.256, 4.494, 18.334], [2.03, 8.082, 23.899], [0.227, 7.232, 18.058], [2.121, 9.79, 20.032], [5.531, 1.854, 20.109], [7.284, 8.4, 22.088], [0.133, 9.777, 18.227], [5.525, 5.637, 23.852], [8.986, 9.776, 20.208], [3.767, 0.42, 21.886], [0.18, 4.622, 18.093], [5.53, 9.511, 22.37], [5.522, 2.83, 23.898], [1.924, 7.012, 19.981], [3.78, 8.396, 22.08], [8.753, 2.986, 16.285], [3.774, 1.68, 23.467], [1.966, 3.238, 18.672], [3.776, 3.144, 22.072], [5.46, 4.594, 20.221], [7.279, 6.929, 23.475], [0.282, 8.4, 22.078], [0.284, 5.677, 21.886], [7.272, 3.15, 22.079], [0.238, 0.684, 19.747], [0.282, 6.933, 23.469], [2.031, 9.518, 22.372], [3.784, 5.673, 21.889], [5.5, 8.603, 18.473], [8.966, 8.424, 16.37], [5.846, 5.55, 15.73], [7.275, 1.683, 23.469], [9.034, 8.079, 23.901], [3.68, 2.27, 18.357], [7.14, 1.906, 18.21], [10.382, 5.846, 16.332], [6.851, 7.86, 14.065], [7.252, 9.858, 18.214], [5.989, 0.762, 16.543], [2.013, 5.411, 15.87], [8.797, 1.929, 11.654], [7.109, 3.891, 15.097], [3.783, 4.735, 18.142], [8.808, 2.339, 13.812], [3.412, 7.325, 14.721], [3.668, 9.909, 11.892], [5.829, 2.822, 13.844], [5.581, 2.845, 16.56], [7.625, 0.735, 15.562], [3.597, 9.231, 15.237], [4.518, 10.406, 18.031], [10.251, 0.879, 15.885], [8.964, 7.059, 19.882], [4.024, 4.598, 15.969], [2.148, 9.244, 16.604], [7.132, 7.205, 15.836], [8.952, 3.173, 18.406]]}, "structure_after_r2SCAN": {"cell_angstrom": [10.5, 10.5, 29.0], "elements": "Si Si O O O Si O Si Si O O Si O O Si O O O O O O Si O O Si Si Si Si O O O Si O O O O Si O Si O O O O O Si O O O Si O O Si O Si O O Si O O O Si O Si O O O O O Si O Si O O O O Hf O Hf O Hf O O Hf O Hf Hf O O Hf O O O Hf O Hf O Hf O O O Hf O Hf O Hf Hf O Hf O O O O O O O O O O O O Hf O O O O Hf Hf O O Hf O O O Hf Hf Hf O Hf O O Hf O O O In O O Zr O In In O O O O O O O Zr O O O In O Zr Zr", "tags": "0110110001000111101101101011110110011101111111001001001110100000110001002121111122221222211212122111112211122121112121212212121212222122211122111111111111111111111111", "positions_angstrom": [[5.265, 9.789, 6.155], [7.551, 5.743, 9.225], [9.622, 9.956, 13.789], [4.364, 3.748, 6.56], [8.715, 5.404, 10.329], [2.249, 5.991, 11.672], [2.082, 4.79, 7.211], [4.171, 7.804, 8.168], [0.012, 1.104, 6.882], [5.186, 8.072, 11.974], [4.382, 6.175, 7.888], [0.307, 8.926, 5.89], [2.952, 1.602, 7.365], [1.826, 5.656, 13.222], [9.057, 8.864, 11.16], [0.25, 7.279, 14.91], [6.193, 5.795, 12.548], [5.263, 8.869, 7.533], [10.11, 3.339, 11.231], [0.013, 8.57, 11.887], [6.665, 4.502, 8.681], [3.8, 8.427, 11.268], [1.803, 2.938, 9.081], [0.81, 10.486, 5.994], [3.981, 2.134, 13.99], [8.231, 9.89, 6.127], [0.44, 9.783, 12.849], [6.554, 7.422, 12.503], [3.762, 5.478, 11.285], [3.378, 1.813, 12.512], [0.596, 0.721, 8.38], [8.535, 1.636, 15.225], [1.516, 9.545, 14.1], [3.448, 6.298, 5.519], [4.139, 8.991, 5.229], [8.766, 10.42, 11.284], [2.663, 0.695, 11.604], [7.521, 2.24, 10.01], [2.056, 1.378, 8.698], [1.091, 0.536, 12.041], [9.292, 8.302, 9.68], [3.165, 7.565, 18.256], [6.253, 6.354, 10.124], [-0.244, 2.054, 18.246], [10.178, 4.635, 10.301], [2.886, 3.009, 14.788], [1.498, 8.148, 5.099], [10.365, 4.466, 8.687], [1.663, 6.483, 14.59], [6.758, 9.815, 5.469], [2.825, 8.132, 7.31], [6.323, 3.139, 9.515], [8.307, 6.558, 7.98], [2.994, 7.885, 5.702], [3.973, 8.251, 9.686], [2.774, 0.77, 9.997], [5.394, 5.339, 11.156], [8.932, 0.849, 6.519], [7.896, 7.918, 11.8], [9.318, 9.075, 5.201], [3.603, 5.219, 6.78], [0.397, 2.699, 6.772], [4.455, 2.186, 7.167], [5.073, 0.924, 6.33], [5.59, 3.781, 10.842], [1.009, 5.522, 10.766], [5.297, 2.321, 8.566], [10.45, 8.149, 7.309], [1.056, 3.74, 7.88], [2.489, 7.59, 11.688], [9.045, 8.014, 8.138], [8.076, 9.159, 7.56], [1.466, 5.557, 23.782], [6.663, 7.237, 18.011], [8.461, 5.557, 23.778], [8.408, 8.486, 18.399], [8.051, 5.621, 15.56], [3.241, 5.965, 19.687], [4.144, 0.648, 14.896], [6.707, 0.56, 19.774], [8.454, 2.747, 23.838], [1.46, 0.306, 23.788], [-0.288, 1.598, 23.416], [-0.284, 0.345, 21.832], [-0.311, 9.41, 15.574], [8.468, 9.436, 22.318], [8.466, 0.308, 23.79], [-0.289, 3.071, 22.03], [3.213, 6.846, 23.414], [8.426, 1.718, 19.904], [4.997, 7.003, 19.885], [4.963, 7.996, 23.841], [6.693, 5.844, 19.703], [4.959, 0.306, 23.774], [1.31, 8.399, 18.489], [6.721, 0.339, 21.832], [1.464, 4.184, 22.311], [8.53, 4.432, 20.134], [1.423, 4.435, 20.133], [1.433, 1.714, 20.053], [4.98, 3.202, 18.552], [4.961, 9.686, 20.179], [8.458, 4.182, 22.312], [6.699, 5.593, 21.832], [-0.352, 5.808, 19.706], [3.283, 0.677, 19.705], [5.07, 8.762, 16.26], [4.956, 4.186, 22.315], [1.466, 2.749, 23.839], [6.71, 4.428, 18.297], [1.463, 7.999, 23.84], [-0.292, 7.154, 18.013], [1.583, 9.706, 20.013], [4.98, 1.772, 20.05], [6.718, 8.317, 22.029], [-0.397, 9.71, 18.232], [4.958, 5.554, 23.793], [8.42, 9.696, 20.167], [3.201, 0.337, 21.827], [-0.341, 4.554, 18.026], [4.964, 9.428, 22.311], [4.956, 2.747, 23.839], [1.386, 6.92, 19.941], [3.214, 8.313, 22.021], [8.253, 2.946, 16.258], [3.208, 1.597, 23.408], [1.411, 3.15, 18.618], [3.21, 3.061, 22.013], [4.908, 4.522, 20.179], [6.712, 6.846, 23.416], [-0.284, 8.317, 22.019], [-0.282, 5.594, 21.827], [6.706, 3.067, 22.02], [-0.321, 0.621, 19.707], [-0.284, 6.85, 23.41], [1.465, 9.435, 22.313], [3.217, 5.59, 21.83], [4.978, 8.528, 18.408], [8.515, 8.391, 16.333], [5.407, 5.525, 15.647], [6.709, 1.6, 23.41], [8.468, 7.996, 23.842], [3.125, 2.197, 18.321], [6.614, 1.837, 18.165], [9.97, 5.806, 16.25], [6.679, 7.899, 14.039], [6.732, 9.805, 18.156], [5.58, 0.726, 16.504], [1.583, 5.379, 15.827], [8.715, 1.919, 11.62], [6.757, 3.94, 14.942], [3.294, 4.679, 18.082], [8.441, 2.353, 13.776], [3.014, 7.358, 14.837], [3.497, 9.86, 11.933], [5.424, 2.842, 13.858], [5.061, 2.782, 16.545], [7.182, 0.711, 15.466], [3.143, 9.264, 15.323], [3.987, 10.334, 17.938], [9.772, 0.836, 15.884], [8.442, 6.98, 19.835], [3.6, 4.524, 15.892], [1.607, 9.218, 16.625], [6.662, 7.169, 15.79], [8.405, 3.11, 18.359]]}, "run_times": ["melt and quench of 2 cells with the learned potential PET-MAD, 64 runs (166 atoms): 2,356 to 4,833 s each on 4 vCPUs (AMD EPYC, Intel Xeon).", "r²SCAN relaxation, 128 runs (166 atoms): 92 to 1,070 s each on 16 vCPUs (AMD EPYC, Intel Xeon).", "HSE06 single point, 4 runs (166 atoms): 469 to 972 s each on 16 vCPUs (AMD EPYC, Intel Xeon)."]}